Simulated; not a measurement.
{"formula": "Fr2KVF6", "space_group": "R-3m", "property": "magnetic ground state among collinear orders", "method": {"name": "r²SCAN+U (U = 1 eV on V)", "program": "dft", "known_error": "On oxides and halides with a U in our tests, it told rightly whether a magnet has a net moment or is an antiferromagnet in 158 of 184, missed measured ordered moments by 0.3 μB on average, and gave an order to 10 of 11 that really have none."}, "notes": ["The moments are spins alone, and a site's is that within a sphere whose radius is about 0.4 of its atom's shortest bond.", "The values with spin–orbit coupling rest on a further run, with no atom moved and the spins started along c. All the others leave it out.", "Nearly all the compounds of Fr from which the hull is built are copies of like elements' compounds, so a missing competing phase is likelier than usual.", "In our tests on five chlorides and bromides, the gap in r²SCAN with a U was up to 1.5 eV too narrow. We have tested no fluoride, whose gap may be several eV too narrow.", "With a U, an order of the d orbitals can distort a crystal far more than it really does."], "caution": "Some of these results are doubtful; see the notes after them.", "values": {"magnetic_order": "ferromagnetic", "kind_of_order_is_decided_in_this_method": false, "net_moment_μB_per_formula_unit": 2.0, "magnetisation_T": 0.12, "site_moments_μB": {"V": 1.55}, "with_spin_orbit": {"sizes_of_spin_moments_μB": {"V": 1.55}, "net_spin_moment_μB_per_formula_unit": 2.0}, "without_it_on_the_same_k_points": {"sizes_of_spin_moments_μB": {"V": 1.55}, "net_spin_moment_μB_per_formula_unit": 2.0}, "list_of_orders": [{"order": "spins opposed in 2/3 of the V–V pairs at 6.46 Å and 2/3 at 6.48 Å", "energy_meV_per_magnetic_atom": -0.1}, {"order": "spins opposed in 2/3 of the V–V pairs at 6.46 Å and 1/3 at 6.48 Å", "energy_meV_per_magnetic_atom": -0.1}, {"order": "spins opposed in none of the V–V pairs at 6.46 Å and all at 6.48 Å", "energy_meV_per_magnetic_atom": -0.1}, {"order": "parallel spins", "energy_meV_per_magnetic_atom": 0}]}, "structure": {"cell": {"a": 6.457, "c": 15.888}, "sites": [["Fr", "6c", 0, 0, 0.2493], ["K", "3a", 0, 0, 0], ["V", "3b", 0, 0, 0.5], ["F", "18h", 0.1427, 0.8573, 0.5713]], "relaxed_in": "r²SCAN+U (U = 1 eV on V)", "starting_structure": "a guess, made by putting other elements into another crystal's structure, with its cell estimated from like compounds, by learned potentials and a fit to DFT's volumes"}, "ground_state": {"method": "r²SCAN+U", "program": "dft", "energy_above_hull_meV_per_atom": 0}, "notes_on_the_results": {"notes": ["By their coarse meshes of k-points, the list's energies can be several meV off.", "The lowest orders that were compared lie within 1 meV per magnetic atom of each other, so in this method the crystal would order only below about 10 K, if at all, unless other pairs of spins couple more strongly.", "The crystal's structure is within 0.1 Å of space group Fm-3m.", "The crystal's relaxation began in space group Fm-3m with 10 atoms in the primitive cell, and didn't keep that symmetry.", "The magnetic order is undecided, since the lowest states are too close to rank with confidence. One of them has opposed spins and no net moment, and the values are for another.", "This is the lowest state found from five collinear starts. The list's distances and energies, per V, are from rougher runs with fewer k-points, on the structure relaxed from parallel spins. With the full k-points, and relaxed only where that promised a gain, the best other state lies within 0.1 meV per V of it. The list leaves out the state without moments, which lies at +2237.", "The electrons with a U may settle in several states, and this is the lowest that a search found in this cell. The orbitals with a U have less symmetry than the starting structure, and the atoms were free to follow. A run that starts from free atoms' orbitals, with high parallel spins, ends instead in a metal. Before DFT's relaxation, which may have begun from a structure that a learned potential had relaxed, that lies 58 meV per atom above the lowest state that a search of the orbitals finds."]}}